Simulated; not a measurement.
{"formula": "Tl3V2F7", "space_group": "I4/mmm", "property": "band gap", "method": {"name": "HSE06, without phonons or spin–orbit coupling, but for the values that name the coupling", "program": "dft", "known_error": "In our tests on 44 magnetic insulators of 3d metals, HSE06 missed the measured gap, mostly an edge of absorption, by 0.7 eV on average, and was usually too wide."}, "notes": ["Whether the gap is direct is judged in the zone of the magnetic cell, which is twice as large as the crystal's primitive cell and folds its bands.", "HSE06 can hold up moments and open a false gap in a compound that is really a metal, as many with one d electron or a mixed valence are.", "That is with the moments along c, and is only an estimate, since a magnet's band edges may be other states in the two methods.", "The remaining notes are on the crystal's structure and ground state.", "r²SCAN+U can choose the wrong magnetic order, or give one to a crystal that really has none."], "structure": {"cell": {"a": 4.167, "c": 22.324}, "sites": [["Tl", "2a", 0, 0, 0], ["Tl", "4e", 0, 0, 0.1875], ["V", "4e", 0, 0, 0.4055], ["F", "2b", 0, 0, 0.5], ["F", "4e", 0, 0, 0.313], ["F", "8g", 0, 0.5, 0.095]], "relaxed_in": "r²SCAN+U (U = 1 eV on V)", "starting_structure": "a calculated one from the Alexandria database"}, "values": {"band_gap_eV": 1.98, "gap_type": "direct", "least_direct_gap_eV": 1.98, "band_gap_with_spin_orbit_eV": 1.78, "sizes_of_the_largest_moments_within_atomic_spheres_μB": {"V": 2.25}}, "ground_state": {"method": "r²SCAN+U", "program": "dft", "energy_above_hull_meV_per_atom": 18, "band_gap_eV": 1.15, "band_gap_with_spin_orbit_eV": 0.95, "magnetic_order": "antiferromagnetic"}, "notes_on_the_results": {"notes": ["The gap with spin–orbit coupling is HSE06's, less the 0.20 eV that the coupling takes from the gap in r²SCAN+U on this structure."]}, "run_times": {"this_property": ["HSE06 single point with band energies (24 atoms, 20 k-points, bands at 8 k-points, spin-polarised): 78 s on 16 vCPUs (Intel Xeon)."]}}